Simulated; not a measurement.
{"formula": "Sm3Ir", "space_group": "Pnma", "property": "a calculation that gave no result", "of": {"calculation": "small strains"}, "method": {"name": "small strains, for the crystal as relaxed in r²SCAN", "program": "Our DFT code for the ground state"}, "notes": ["The remaining notes are on the crystal's structure and ground state.", "Sm is calculated as trivalent, with its 4f electrons held in the core, so their moment and levels are left out. Its PAW file is pslibrary's, regenerated with an added f projector that was set by agreement with VASP.", "The ground state's values with spin–orbit coupling are our DFT code's without it, plus the changes that VASP finds in r²SCAN, since our DFT code can't add it with our PAW files that hold 4f electrons in the core."], "caution": "The crystal's structure or ground state is in some doubt; see the notes after the results.", "structure": {"cell": {"a": 7.28, "b": 9.674, "c": 6.478}, "sites": [["Sm", "4c", 0.0377, 0.25, 0.1402], ["Sm", "8d", 0.1724, 0.0655, 0.6755], ["Ir", "4c", 0.3815, 0.25, 0.9454]], "relaxed_in": "r²SCAN", "starting_structure": "a calculated one from the Materials Project"}, "ground_state": {"method": "r²SCAN", "program": "our DFT code", "energy_above_hull_meV_per_atom": 0, "magnetic_order_without_4f_moments": "ferromagnetic", "kind_of_order_is_decided_in_this_method": false}, "notes_on_the_results": {"notes": ["A strained cell's electrons did not reach self-consistency.", "The remaining notes are on the crystal's structure and ground state.", "DFT often gives a metal weak moments, outside its 4f shells, that the real one lacks, so this one's may not be real. In the real crystal, ordered 4f spins can induce such weak moments, and set their order."]}, "run_times": {"this_calculation": ["Our DFT code, r²SCAN relaxation in a fixed cell for the elastic constants, 5 runs (16 atoms, 432 k-points, spin-polarised): from 3.2 min (4 steps) to 9.4 min (6 steps) on 16 vCPUs (AMD EPYC), summing to 31 min.", "Our DFT code, r²SCAN relaxation in a fixed cell for the elastic constants (16 atoms, 432 k-points, spin-polarised, 5 steps): 14 s on one H100 GPU.", "Our DFT code, r²SCAN relaxation in a fixed cell for the elastic constants, 12 runs (16 atoms, 432 k-points, spin-polarised): from 3.1 min (4 steps) to 70 min (8 steps) on 16 vCPUs, summing to 3.4 h.", "Our DFT code, r²SCAN relaxation in a fixed cell for the elastic constants, 3 runs (16 atoms, 432 k-points, spin-polarised): from 80 s (5 steps) to 3.0 min (7 steps) on one H100 GPU, summing to 5.8 min.", "Our DFT code, r²SCAN single point for the elastic constants (16 atoms, 432 k-points, spin-polarised): 2.9 min on 16 vCPUs (AMD EPYC).", "Our DFT code, r²SCAN relaxation in a fixed cell for the elastic constants, with its SCF unconverged, 3 runs (16 atoms, 432 k-points, spin-polarised): from 2.4 min to 4.7 min (both of those: 1 step) on one H100 GPU, summing to 9.6 min.", "Our DFT code, r²SCAN relaxation in a fixed cell for the elastic constants, with its SCF unconverged (16 atoms, 432 k-points, spin-polarised): 12 min on 16 vCPUs (AMD EPYC).", "Our DFT code, r²SCAN single point for the elastic constants, with its SCF unconverged, 2 runs (16 atoms, 432 k-points, spin-polarised): 18 to 25 min each on 16 vCPUs (Intel Xeon).", "Together these used 79 vCPU-hours and 16 min of an H100."]}}